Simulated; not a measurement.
{"material": "amorphous Si₇₁Y₂₉ oxynitride with 39% N", "family": "silicate glasses and oxynitrides", "design": {"base": "Si", "second": "Y", "second_percent": 29, "third": null, "third_percent": 0, "fourth": null, "fourth_percent": 0, "nitrogen": 39}, "nominal_atomic_percent": {"N": 23.72, "O": 37.1, "Si": 27.82, "Y": 11.36}, "method": "The learned potential PET-MAD-S 1.6 cooled 6 melts of about 97 atoms (starting temperature 3800 to 4100 K) at 83 to 90 K/ps, with its pressure corrected to DFT's, to 45% of their starting temperature, and then to 300 K in a few ps. r²SCAN+rVV10 then relaxed each glass's atoms and volume at 0 K. Springs kept the hot anions from pairing. So fast a quench leaves more disorder than a real glass has, and the composition may really crystallise or unmix. VASP then calculated the cells in r²SCAN+rVV10 at one k-point, without spin. A learned potential proposes how the ions follow a strain or a field, and directions in which it slides are pinned. That can leave one cell's modulus a fifth too high. The moduli are Voigt's averages, an upper bound. Neighbours are counted within 1.32 times the cation's usual distance to its three nearest anions, and their means are over the cations. The mean bond length averages each kind of bond's median. The formation energy is from the elements' crystals and molecules, with no correction. The electrons' responses are plain r²SCAN's. The spectrum is of independent electrons on a finer mesh, with the empty bands raised by HSE06's shift. Tauc's line is fitted where α is 30,000 to 200,000 per cm, and no gap is given where it ends well below the cells' lowest transitions. The index is at 633 nm, from ε∞ in a finite field, with that spectrum's dispersion.", "check_against_measurements": {"summary": "Against measurements on dense films and bulk glasses of oxides and oxynitrides, this method's mean error, and its root-mean-square error in a change, were: density 1% low and 5% (45 cases); Young's modulus 18% low and 21% (29 cases); index 1% high and 3% (34 cases); dielectric constant κ 3% low and 37% (76 cases); Tauc gap 13% low and 23% (31 cases, and 1 with no value). Over amorphous materials of all sorts, they were 1% high and 2% for 50 bond lengths, and 1% high and 13% for 53 coordination numbers. No formation energy or thermal conductivity was compared.", "properties": {"density": {"bar": "met", "least_change_taken_as_resolved": "12%"}, "Young's modulus": {"bar": "missed, with an error in a change of 21% (23% among films), against a bar of 11% and 64% for predicting no change", "least_change_taken_as_resolved": "26%"}, "refractive index": {"bar": "missed, with an error in a change of 4.1% among films, against a bar of 3.5% and 19% for predicting no change", "least_change_taken_as_resolved": "7%"}, "dielectric constant κ": {"bar": "missed, with an error in a change of 37% (45% among films), against a bar of 15% and 90% for predicting no change", "least_change_taken_as_resolved": "45%"}, "Tauc gap": {"bar": "missed, with an error in a change of 23%, against a bar of 9% and 39% for predicting no change", "least_change_taken_as_resolved": "26%"}, "mean bond length": {"bar": "missed, with an error in a change of 2.7% among films, against a bar of 2% and 22% for predicting no change", "least_change_taken_as_resolved": "4%"}, "mean coordination number": {"bar": "missed, with an error in a change of 13% (15% among films), against a bar of 10% and 69% for predicting no change", "least_change_taken_as_resolved": "17%"}}}, "density_g_per_cm3": {"mean": 3.552, "standard_error": 0.034, "cells": 6}, "youngs_modulus_gpa": {"mean": 123.879, "standard_error": 4.812, "cells": 6}, "refractive_index": {"mean": 1.86, "standard_error": 0.013, "cells": 4}, "static_dielectric_constant": {"mean": 10.023, "standard_error": 0.412, "cells": 4}, "tauc_gap_ev": {"mean": 4.772, "standard_error": 0.183, "cells": 4}, "mean_coordination": {"mean": 4.689, "standard_error": 0.033, "cells": 6}, "mean_bond_length_angstrom": {"mean": 1.948, "standard_error": 0.007, "cells": 6}, "formation_energy_ev_per_atom": {"mean": -2.439, "standard_error": 0.005, "cells": 6}, "neighbours": {"N": {"Si": {"number": 2.333, "median_distance_angstrom": 1.713}, "Y": {"number": 1.051, "median_distance_angstrom": 2.433}}, "O": {"Si": {"number": 1.519, "median_distance_angstrom": 1.648}, "Y": {"number": 1.269, "median_distance_angstrom": 2.328}}, "Si": {"N": {"number": 1.988, "median_distance_angstrom": 1.713}, "O": {"number": 2.025, "median_distance_angstrom": 1.648}}, "Y": {"N": {"number": 2.197, "median_distance_angstrom": 2.433}, "O": {"number": 4.152, "median_distance_angstrom": 2.328}}}, "spectrum": {"note": "Near and below the gap it includes the defect states that so fast a quench leaves.", "photon_energy_ev": [3.8, 4.3, 4.8, 5.3, 5.8, 6.3, 6.8, 7.3, 7.8], "epsilon_2": [0.0, 0.007, 0.049, 0.173, 0.418, 0.846, 1.381, 2.015, 2.52]}, "notes_on_the_results": {"remarks": ["HSE06's highest filled and lowest empty levels at Γ, which may be a defect's, lie 4.33, 4.42, 4.44, 4.27 eV apart in the cells. It puts the six levels on each side of the gap 0.97 eV further apart, on average, than r²SCAN does.", "Tauc's line is fitted to the cells' mean r²SCAN spectrum of independent electrons, raised by that much, where α is 30,000 to 200,000 cm⁻¹. α first reaches 10,000 cm⁻¹ at 5.10 eV and 100,000 cm⁻¹ at 6.20 eV.", "The cells' own indices are 1.881, 1.859, 1.876, 1.824, and those cells' mean density is 3.544 g/cm³."]}, "run_times": ["melt and quench on the learned potential PET-MAD-S 1.6, 6 runs (97 atoms): 9,827 to 10,267 s each on 4 vCPUs (AMD EPYC).", "r²SCAN+rVV10 relaxation in VASP, 6 runs (97 atoms): 265 to 501 s each on 16 vCPUs (AMD EPYC, Intel Xeon).", "r²SCAN response to a field in VASP, 4 runs (97 atoms): 744 to 1,612 s each on 16 vCPUs (AMD EPYC, Intel Xeon).", "r²SCAN+rVV10 force constants in VASP, 4 runs (97 atoms): 386 to 659 s each on 16 vCPUs (AMD EPYC, Intel Xeon).", "r²SCAN+rVV10 elastic constants in VASP, 6 runs (97 atoms): 555 to 959 s each on 16 vCPUs (AMD EPYC, Intel Xeon).", "HSE06 levels in VASP, 4 runs (97 atoms): 99 to 200 s each on 16 vCPUs (AMD EPYC, Intel Xeon).", "r²SCAN optical spectrum in VASP, 4 runs (97 atoms): 373 to 666 s each on 16 vCPUs (AMD EPYC, Intel Xeon)."]}